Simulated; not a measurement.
{"formula": "CsRb2AlF6", "space_group": "R-3m", "property": "refractive index and optical absorption", "method": {"name": "r²SCAN by independent particles, moved to HSE06's gap, without excitons, local fields, phonons or spin–orbit coupling", "program": "dft", "known_error": "In our tests on 54 crystals with direct gaps over 1.2 eV, it missed the refractive index measured below the gap by 3% on average, while Abbe numbers were about a quarter too high, and absorption near the edge was often only half the measured."}, "notes": ["The onsets rest on HSE06's gap, which is too narrow in such halides, and leave out excitons, which lower a real edge and so take back part of that error. In our tests on five, that gap lay from 1.5 eV under the measured edge of absorption to 0.3 above it.", "The remaining notes are on the crystal's structure and ground state.", "The gap of a halide in r²SCAN is typically 25 to 35% too narrow, by our tests."], "structure": {"cell": {"a": 5.981, "c": 19.24}, "sites": [["Cs", "3a", 0, 0, 0], ["Rb", "6c", 0, 0, 0.2168], ["Al", "3b", 0, 0, 0.5], ["F", "18h", 0.1439, 0.8561, 0.5544]], "relaxed_in": "r²SCAN", "starting_structure": "a calculated one from the Alexandria database"}, "values": {"refractive_index_at_long_wavelengths": 1.41, "electronic_permittivity": 1.99, "refractive_index_at_589_nm": 1.42, "birefringence_at_long_wavelengths": 0.002, "birefringence_at_589_nm": 0.002, "abbe_number": 100, "onset_of_direct_absorption_at_1_per_μm_eV": 8.07, "onset_above_band_gap_eV": 0.42, "onset_of_direct_absorption_at_10_per_μm_eV": 9.6, "direct_absorption_at_589_nm_per_μm": 0, "efficiency_of_an_ideal_solar_cell_0.5_μm_thick_by_direct_absorption_percent": 0.0}, "ground_state": {"method": "r²SCAN", "program": "dft", "energy_above_hull_meV_per_atom": 39, "magnetic_order": "none"}, "notes_on_the_results": {"notes": ["Every transition is moved up by 1.21 eV, which makes the least direct gap 7.68 eV, as in HSE06. The band gap in HSE06 is 7.65 eV, and without phonons nothing is absorbed between the two.", "The transition across r²SCAN's least direct gap, at Γ, is forbidden or nearly so: its Kane energy 2|p|²/m is under 0.01 eV. The first transition at that point whose mean Kane energy is 1 eV or more lies 0.38 eV higher.", "Direct absorption that is under 1 per μm, but can still matter in a thick piece, begins at the least direct gap of 7.68 eV.", "The polarisations' onsets lie close together: their spread, from where one reaches 1 per μm to where all do, is 0.01 eV.", "Up to 15 eV, the mean ε₂, smoothed by 0.1 eV, has 5 peaks, of which the lowest in energy and the most prominent are 0.33 at 10.1 eV, 1.5 at 11.5 eV, 1.6 at 12.7 eV and 2.0 at 14.6 eV."]}, "run_times": {"this_property": ["HSE06 single point with band energies (10 atoms, 25 k-points, bands at 3 k-points): 11 s on 16 vCPUs (Intel Xeon).", "r²SCAN single point with independent-particle optics (10 atoms, 108 k-points, 78 bands, k·p interpolation between the k-points): 36 s on 4 vCPUs (Intel Xeon).", "r²SCAN single point with independent-particle optics (10 atoms, 108 k-points, 1 k-point for the optics, 26 empty bands): 8 s on 4 vCPUs (Intel Xeon).", "Together these used 5.9 vCPU-minutes."]}}